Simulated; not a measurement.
{"material": "amorphous Al₃₂Hf₃₁Si₂₆Sc₁₁ oxide", "family": "amorphous high-κ oxides", "design": {"base": "Al", "second": "Hf", "second_percent": 31, "third": "Si", "third_percent": 26, "fourth": "Sc", "fourth_percent": 11, "nitrogen": 0}, "nominal_atomic_percent": {"Al": 11.49, "Hf": 11.13, "O": 64.09, "Sc": 3.95, "Si": 9.34}, "method": "One cell of this glass, which learned potentials quenched from the melt and DFT then relaxed. One cell's values scatter about the glass's. Springs kept the hot anions from pairing. So fast a quench leaves more disorder than a real glass has, and the composition may really crystallise or unmix. VASP then calculated the cells in r²SCAN+rVV10 at one k-point, without spin. A learned potential proposes how the ions follow a strain or a field, and directions in which it slides are pinned. That can leave one cell's modulus a fifth too high. The moduli are Voigt's averages, an upper bound. Neighbours are counted within 1.32 times the cation's usual distance to its three nearest anions, and their means are over the cations. The mean bond length averages each kind of bond's median. The formation energy is from the elements' crystals and molecules, with no correction. The electrons' responses are plain r²SCAN's. The spectrum is of independent electrons on a finer mesh, with the empty bands raised by HSE06's shift. Tauc's line is fitted where α is 30,000 to 200,000 per cm, and no gap is given where it ends well below the cells' lowest transitions. The index is at 633 nm, from ε∞ in a finite field, with that spectrum's dispersion.", "check_against_measurements": {"summary": "Against measurements on dense films and bulk glasses of oxides and oxynitrides, this method's mean error, and its root-mean-square error in a change, were: density 1% low and 5% (45 cases); Young's modulus 18% low and 21% (29 cases); index 1% high and 3% (34 cases); dielectric constant κ 3% low and 37% (76 cases); Tauc gap 13% low and 23% (31 cases, and 1 with no value). Over amorphous materials of all sorts, they were 1% high and 2% for 50 bond lengths, and 1% high and 13% for 53 coordination numbers. No formation energy or thermal conductivity was compared.", "properties": {"density": {"bar": "met", "least_change_taken_as_resolved": "12%"}, "Young's modulus": {"bar": "missed, with an error in a change of 21% (23% among films), against a bar of 11% and 64% for predicting no change", "least_change_taken_as_resolved": "26%"}, "refractive index": {"bar": "missed, with an error in a change of 4.1% among films, against a bar of 3.5% and 19% for predicting no change", "least_change_taken_as_resolved": "7%"}, "dielectric constant κ": {"bar": "missed, with an error in a change of 37% (45% among films), against a bar of 15% and 90% for predicting no change", "least_change_taken_as_resolved": "57%"}, "Tauc gap": {"bar": "missed, with an error in a change of 23%, against a bar of 9% and 39% for predicting no change", "least_change_taken_as_resolved": "26%"}, "mean bond length": {"bar": "missed, with an error in a change of 2.7% among films, against a bar of 2% and 22% for predicting no change", "least_change_taken_as_resolved": "4%"}, "mean coordination number": {"bar": "missed, with an error in a change of 13% (15% among films), against a bar of 10% and 69% for predicting no change", "least_change_taken_as_resolved": "17%"}}}, "atoms_in_the_cell": {"Al": 12, "Hf": 12, "O": 66, "Sc": 4, "Si": 9}, "density_g_per_cm3": 5.227, "youngs_modulus_gpa": 120.605, "mean_coordination": 5.054, "mean_bond_length_angstrom": 1.922, "formation_energy_ev_per_atom": -3.365, "static_dielectric_constant": 9.938, "refractive_index": 1.813, "tauc_gap_ev": 6.154, "bulk_modulus_gpa": 96.248, "shear_modulus_gpa": 46.704, "electronic_dielectric_constant": 3.218, "hse06_gap_between_levels_at_gamma_ev": 5.715, "failures": [], "structure_from_the_learned_potential": {"cubic_cell_side_angstrom": 10.795, "positions_angstrom": {"Al": [[1.214, 1.952, 9.591], [2.678, 9.946, 1.962], [5.071, 7.464, 6.974], [4.829, 4.511, 6.282], [3.354, 3.635, 8.447], [6.7, 6.728, 1.323], [5.577, 3.916, 10.202], [4.195, 1.101, 3.558], [1.586, 4.819, 6.19], [0.076, 2.988, 1.623], [5.871, 9.025, 9.072], [1.28, 1.238, 3.412]], "Hf": [[0.29, 8.867, 4.349], [8.551, 2.923, 10.089], [7.686, 10.296, 3.395], [5.127, 4.362, 2.502], [8.953, 7.624, 9.781], [4.434, 1.274, 0.151], [6.448, 2.29, 4.849], [1.717, 1.088, 6.326], [4.804, 1.104, 7.651], [9.879, 2.894, 5.557], [7.829, 4.958, 7.364], [0.246, 4.899, 8.981]], "O": [[7.415, 8.982, 9.878], [5.835, 5.677, 7.163], [9.256, 1.459, 6.764], [9.677, 9.909, 3.563], [5.613, 10.466, 0.999], [9.719, 4.97, 5.867], [10.276, 6.068, 10.362], [5.912, 5.257, 0.659], [8.54, 10.492, 1.408], [9.213, 5.896, 3.261], [10.085, 7.451, 5.221], [4.734, 3.091, 0.902], [0.288, 8.011, 2.475], [5.244, 2.795, 6.435], [8.131, 1.532, 3.657], [5.346, 10.726, 9.287], [9.884, 3.306, 3.541], [1.754, 9.674, 0.527], [4.775, 2.526, 9.161], [3.326, 7.835, 6.74], [1.775, 3.617, 9.193], [7.785, 3.392, 5.915], [1.456, 10.207, 3.157], [3.429, 10.495, 7.054], [3.23, 4.607, 6.887], [4.76, 2.739, 3.691], [1.315, 9.632, 6.084], [4.843, 7.654, 8.846], [5.411, 7.808, 0.644], [6.861, 2.006, 10.754], [8.794, 9.961, 7.653], [10.558, 8.771, 10.243], [7.785, 9.546, 5.214], [1.702, 2.899, 2.821], [0.663, 4.785, 1.827], [8.855, 1.018, 9.42], [5.426, 7.566, 5.232], [2.797, 1.104, 4.623], [2.976, 2.07, 7.543], [0.168, 1.208, 1.941], [0.924, 5.82, 7.474], [8.932, 3.201, 1.325], [3.28, 5.087, 2.413], [0.426, 0.844, 8.309], [0.903, 3.153, 6.403], [7.061, 3.648, 3.188], [8.316, 7.005, 0.796], [3.48, 0.738, 1.992], [10.727, 2.774, 10.559], [8.564, 6.605, 8.169], [2.625, 1.225, 10.269], [1.848, 9.102, 8.631], [5.791, 0.445, 3.989], [7.65, 6.204, 5.3], [6.582, 0.613, 6.662], [6.22, 6.246, 2.93], [2.151, 7.216, 10.413], [6.337, 8.906, 7.351], [5.288, 4.982, 4.678], [9.422, 3.869, 8.4], [0.271, 1.258, 4.874], [7.102, 4.132, 9.202], [1.601, 5.1, 4.456], [3.943, 8.91, 2.454], [6.688, 8.739, 2.602], [4.193, 4.861, 9.478]], "Sc": [[4.029, 6.607, 10.321], [10.515, 10.057, 1.632], [7.404, 0.078, 10.694], [10.219, 6.417, 1.688]], "Si": [[9.591, 0.574, 8.02], [8.465, 2.952, 2.863], [2.503, 9.118, 7.141], [1.42, 8.623, 10.112], [9.251, 6.135, 4.832], [7.411, 9.968, 6.682], [1.862, 4.532, 2.971], [6.186, 6.379, 4.551], [5.362, 9.032, 1.746]]}}, "structure_relaxed_by_dft": {"cubic_cell_side_angstrom": 10.79, "positions_angstrom": {"Al": [[1.216, 1.942, 9.595], [2.679, 9.936, 1.971], [5.057, 7.456, 6.974], [4.82, 4.507, 6.279], [3.357, 3.623, 8.449], [6.704, 6.733, 1.327], [5.576, 3.911, 10.205], [4.198, 1.099, 3.565], [1.581, 4.813, 6.195], [0.075, 2.992, 1.626], [5.865, 9.012, 9.072], [1.296, 1.241, 3.406]], "Hf": [[0.285, 8.879, 4.351], [8.536, 2.926, 10.078], [7.687, 10.3, 3.39], [5.131, 4.367, 2.501], [8.953, 7.617, 9.76], [4.439, 1.275, 0.16], [6.442, 2.303, 4.846], [1.714, 1.09, 6.332], [4.804, 1.1, 7.651], [9.88, 2.89, 5.547], [7.817, 4.952, 7.355], [0.245, 4.875, 8.977]], "O": [[7.409, 8.967, 9.878], [5.822, 5.68, 7.154], [9.257, 1.447, 6.748], [9.677, 9.937, 3.567], [5.617, 10.465, 1.011], [9.722, 4.962, 5.848], [10.259, 6.06, 10.342], [5.928, 5.253, 0.66], [8.533, 10.49, 1.408], [9.203, 5.897, 3.25], [10.071, 7.46, 5.215], [4.738, 3.095, 0.909], [0.271, 8.026, 2.471], [5.244, 2.795, 6.437], [8.135, 1.543, 3.659], [5.347, 10.716, 9.29], [9.89, 3.311, 3.524], [1.766, 9.66, 0.535], [4.776, 2.519, 9.162], [3.312, 7.823, 6.734], [1.781, 3.604, 9.193], [7.789, 3.394, 5.908], [1.458, 10.203, 3.165], [3.432, 10.484, 7.055], [3.225, 4.591, 6.885], [4.753, 2.74, 3.686], [1.307, 9.638, 6.089], [4.83, 7.645, 8.846], [5.408, 7.805, 0.644], [6.852, 2.009, 10.749], [8.792, 9.944, 7.65], [10.552, 8.766, 10.238], [7.783, 9.534, 5.205], [1.711, 2.903, 2.818], [0.665, 4.789, 1.824], [8.838, 1.022, 9.404], [5.409, 7.563, 5.229], [2.803, 1.101, 4.627], [2.982, 2.066, 7.538], [0.178, 1.212, 1.935], [0.917, 5.815, 7.475], [8.922, 3.207, 1.316], [3.283, 5.099, 2.409], [0.423, 0.844, 8.312], [0.899, 3.15, 6.421], [7.056, 3.657, 3.186], [8.315, 7.011, 0.787], [3.475, 0.738, 2.003], [10.716, 2.785, 10.546], [8.547, 6.601, 8.154], [2.631, 1.214, 10.26], [1.848, 9.111, 8.633], [5.8, 0.453, 3.987], [7.645, 6.2, 5.297], [6.586, 0.607, 6.668], [6.212, 6.244, 2.927], [2.142, 7.206, 10.409], [6.329, 8.892, 7.35], [5.298, 4.964, 4.677], [9.41, 3.857, 8.38], [0.282, 1.27, 4.864], [7.085, 4.128, 9.188], [1.596, 5.091, 4.459], [3.946, 8.903, 2.465], [6.698, 8.727, 2.6], [4.19, 4.852, 9.477]], "Sc": [[4.026, 6.591, 10.329], [10.507, 10.053, 1.636], [7.402, 0.071, 10.681], [10.211, 6.425, 1.673]], "Si": [[9.585, 0.569, 8.012], [8.461, 2.966, 2.855], [2.499, 9.114, 7.14], [1.42, 8.621, 10.111], [9.245, 6.137, 4.824], [7.405, 9.95, 6.677], [1.867, 4.536, 2.966], [6.178, 6.378, 4.551], [5.364, 9.024, 1.752]]}}, "run_times": ["melt and quench on the learned potential PET-MAD-S 1.6 (with VASP's single points, to correct its pressure), 6 runs (98 to 103 atoms): 5,402 to 8,135 s each on 4 vCPUs (AMD EPYC).", "r²SCAN+rVV10 relaxation in VASP, 6 runs (98 to 103 atoms): 248 to 665 s each on 16 vCPUs (AMD EPYC, Intel Xeon).", "r²SCAN response to a field in VASP, 4 runs (98 to 103 atoms): 930 to 1,986 s each on 16 vCPUs (AMD EPYC).", "r²SCAN+rVV10 force constants in VASP, 4 runs (98 to 103 atoms): 484 to 1,127 s each on 16 vCPUs (AMD EPYC, Intel Xeon).", "r²SCAN+rVV10 elastic constants in VASP, 6 runs (98 to 103 atoms): 907 to 1,186 s each on 16 vCPUs (AMD EPYC, Intel Xeon).", "HSE06 levels in VASP, 4 runs (98 to 103 atoms): 89 to 288 s each on 16 vCPUs (AMD EPYC).", "r²SCAN optical spectrum in VASP, 4 runs (98 to 103 atoms): 429 to 682 s each on 16 vCPUs (AMD EPYC, Intel Xeon)."]}